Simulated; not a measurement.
{"formula": "LaAuTe2", "space_group": "Pm", "property": "relaxed structure and formation energy", "method": {"name": "r²SCAN+rVV10", "program": "dft"}, "notes": ["A learned potential took the relaxation's first steps, and DFT finished it. No distortion of lower symmetry was looked for, except any that an order of spins or orbitals brings, so the crystal may be unstable against one.", "The values with spin–orbit coupling rest on a further run, with no atom moved. All the others leave it out.", "The hull is built from a list of measured and predicted phases of these elements, in the same method. Most of those were relaxed by a learned potential and then loosely by DFT, which in a few left the potential's cell as it was.", "In our tests the cohesive energies of 22 transition metals missed by 0.4 eV per atom on average, and a compound carries its elements' errors in proportion.", "A label such as Te1 counts that element's sites, in the structure's order.", "The formation energy is relative to double hcp La, fcc Au and trigonal Te.", "Without spin–orbit coupling, a narrow gap in r²SCAN+rVV10 of a compound of Sb, Te, Hg or Tl can be too wide as well as too narrow."], "caution": "Some of these results are doubtful; see the notes after them.", "values": {"formation_energy_eV_per_atom": -1.102, "energy_above_hull_meV_per_atom": 129, "cohesive_energy_eV_per_atom": 4.36, "band_gap_eV": 0.31, "gap_is_direct": false, "least_direct_gap_eV": 0.65, "density_g_per_cm3": 8.09, "volume_Å3_per_atom": 30.33, "magnetic_order": "none", "formation_energy_with_spin_orbit_eV_per_atom": -1.101, "band_gap_with_spin_orbit_eV": 0.24, "least_direct_gap_with_spin_orbit_eV": 0.51, "dimensions_of_bonding": 3, "is_polar": true, "nearest_neighbours_Å": {"Au–Te": 2.65, "La–Te": 3.33}, "neighbours": {"La": "7 Te at 3.33 to 3.59 Å and 4 Au (2 at 3.40 and 2 at 3.46 Å)", "Au": "3 Te (2 at 2.65 and 1 at 2.68 Å) and 4 La (2 at 3.40 and 2 at 3.46 Å) [AuTe₃ trigonal plane]", "Te1": "2 Au at 2.65 Å (120° apart) and 3 La (1 at 3.37, 1 at 3.54 and 1 at 3.59 Å)", "Te2": "1 Au at 2.68 Å and 4 La (2 at 3.33 and 2 at 3.36 Å)"}, "lowest_mixture_of_other_formulas": [{"formula": "LaTe2", "space_group": "P4bm", "share_of_atoms": 0.75, "formation_energy_eV_per_atom": -1.642, "structure_is_from": "the Materials Project"}, {"formula": "Au", "share_of_atoms": 0.25}], "energy_above_that_mixture_meV_per_atom": 129}, "structure": {"cell": {"a": 4.2, "b": 4.582, "c": 6.6, "beta": 107.2}, "sites": [["La", "1a", 0, 0, 0], ["Au", "1b", 0.404, 0.5, 0.7695], ["Te", "1a", 0.2533, 0, 0.5608], ["Te", "1b", 0.5957, 0.5, 0.1953]], "relaxed_in": "r²SCAN+rVV10", "before_relaxation": {"source": "a calculated one from the Alexandria database", "space_group": "Pm", "cell": {"a": 4.228, "b": 4.599, "c": 6.653, "beta": 106.11}, "sites": [["La", "1a", 0, 0, 0], ["Au", "1b", 0.4088, 0.5, 0.7692], ["Te", "1a", 0.2329, 0, 0.5598], ["Te", "1b", 0.5938, 0.5, 0.1939]]}}, "notes_on_the_results": {"notes": ["With a gap as narrow as this crystal's, r²SCAN+rVV10 can put the wrong valley lowest, as it does in Ge.", "Through its 7 Te, La shares faces with 2 La, edges with 2 La and 4 Au, and corners with 8 La and 2 Au. Through its 3 Te, Au shares edges with 4 La, and corners with 2 La and 2 Au (Au–Te–Au 120°).", "Another structure of this formula, one from OQMD in space group Pbcm, lies 104 meV per atom below the crystal. That structure has a formation energy of −1.206 eV per atom and 29.2 Å³ per atom, and is listed with 16 atoms in its primitive cell. On its own mesh of k-points, that structure's gap is 1.1 eV in r²SCAN+rVV10.", "No moments survive from a start with parallel spins.", "The band gap is indirect, from the zone-boundary point k = (0, 0.5, 0.5) to Γ. The least direct gap lies at a point near k = (0, 0.02, 0). Here k is in the reciprocal axes of the conventional cell.", "Spin–orbit coupling changes the gap by at most a third, and on average narrows the direct gaps by under a third of the least one, so the bands are taken not to be inverted by it."], "on_the_method": {"known_error": "On compounds with a large volume per atom in our tests, it missed measured formation enthalpies by 0.06 eV per atom and volumes by 1.7% on average. Its competing phases and elements may have used any of our builds. Put on one zero, their energies agreed within 0.13 meV per atom in nine of ten, but about one magnetic run in fifty ended in another state."}}, "run_times": {"relaxation_and_ground_state": ["The learned potential PET-MAD, first guess at the structure, which DFT may not use (4 atoms): 12 s on 4 vCPUs (AMD EPYC).", "r²SCAN+rVV10 single point, 5 runs (4 atoms): from 4 s (90 k-points) to 10 s (90 k-points, spin-polarised, light settings) on 4 vCPUs, summing to 38 s.", "r²SCAN+rVV10 relaxation, 2 runs (4 atoms): 11 s (168 k-points, 4 steps) and 16 s (144 k-points, 7 steps) on 4 vCPUs (AMD EPYC).", "r²SCAN+rVV10 relaxation (4 atoms, 324 k-points, 5 steps): 9 s on 16 vCPUs (AMD EPYC).", "r²SCAN+rVV10 single point with band energies (4 atoms, 200 k-points, bands at 277 k-points): 10 s on 16 vCPUs (Intel Xeon).", "r²SCAN+rVV10 single point with band energies, 4 runs (4 atoms, 200 k-points): from 6 s (bands at 10 k-points) to 9 s (bands at 6 k-points) on 4 vCPUs (AMD EPYC), summing to 30 s.", "r²SCAN+rVV10+SOC single point with band energies (4 atoms, 90 k-points, bands at 14 k-points): 15 s on 4 vCPUs (AMD EPYC).", "r²SCAN+rVV10+SOC single point with band energies (4 atoms, 90 k-points, with a search for the band edges over many further k-points): 7 s on 16 vCPUs (AMD EPYC).", "Together these used 15 vCPU-minutes."]}}